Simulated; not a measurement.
{"formula": "CdHfTeO6", "space_group": "P-31c", "property": "orbital make-up of the electronic states", "method": {"name": "r²SCAN, with Löwdin's projections of the states", "program": "our DFT code", "known_error": "In our tests on 61 crystals, our DFT code and VASP agreed within 0.05 eV on a centre and 1 point on a share nine times in ten, but another choice of orbitals often changes a share by 10 to 60% of itself, and typically moves a centre by 0.1 eV, or by 0.3 for an early metal's d and 0.7 for a metal's p."}, "notes": ["Our DFT code projects the states on free atoms' orbitals, made orthogonal by Löwdin's method, and our own script averages over energy, so counts and shares are approximate.", "A shell's centre is the mean energy of the middle 80% of its filled states, over all its element's atoms, and its marks are the means around their 10% and 90% points. Its count includes its share of the bonds, so a formally empty shell has one too.", "What a shell has below the lowest energy that is counted, as in the 2s bands of N, O and F, is left out, so its count can be short.", "In our tests against measurement (in arXiv:1505.05245 and arXiv:2007.11150), r²SCAN put the d states of Zn and Cd 1.6 to 3.2 eV too high.", "Energies are from the valence-band top, and states are counted down to −12 eV, or −17 for Cd 4d and Te 5s. A shell may have gaps between its marks, so its centre is a mean and needn't be a level. Weight in a distant band can pull a mark far out, and the centre too.", "The shares of the highest filled and the lowest empty state are means over any states that are degenerate with them. Those within 0.3 eV can differ, since a flatter band nearby can outweigh that state.", "These states are calculated without spin–orbit coupling, which would split Hf 5d and Te 5p.", "The remaining notes are on the crystal's structure and ground state.", "The gap in r²SCAN is typically 20 to 30% too narrow, by our tests."], "caution": "Some of these results are doubtful; see the notes after them.", "values": {"filled_shells": {"Cd 4d": {"electrons_per_atom": 9.9, "centre_eV": -5.87, "lower_mark_eV": -6.4, "upper_mark_eV": -4.2}, "Hf 5d": {"electrons_per_atom": 1.6, "centre_eV": -3.03, "lower_mark_eV": -5.6, "upper_mark_eV": -1.1}, "Te 5s": {"electrons_per_atom": 0.7, "centre_eV": -9.05, "lower_mark_eV": -9.5, "upper_mark_eV": -7.4}, "Te 5p": {"electrons_per_atom": 1.2, "centre_eV": -5.06, "lower_mark_eV": -6.3, "upper_mark_eV": -3.7}, "O 2p": {"electrons_per_atom": 5.0, "centre_eV": -2.16, "lower_mark_eV": -5.4, "upper_mark_eV": -0.5}}, "shares_within_0.3_eV_of_the_valence_band_top_percent": {"O 2p": 96, "Cd 4d": 2, "Hf 5d": 1, "the rest": 2}, "shares_within_0.3_eV_of_the_conduction_band_bottom_percent": {"O 2p": 22, "Te 5s": 20, "Hf 5d": 7, "the rest": 52}, "shares_of_the_highest_filled_state_percent": {"O 2p": 94, "Cd 4d": 4, "the rest": 2}, "shares_of_the_lowest_empty_state_percent": {"Te 5s": 19, "O 2p": 18, "Hf 5d": 6, "the rest": 57}}, "structure": {"cell": {"a": 5.35, "c": 9.468}, "sites": [["Cd", "2b", 0, 0, 0], ["Hf", "2c", "1/3", "2/3", 0.25], ["Te", "2d", "2/3", "1/3", 0.25], ["O", "12i", 0.0221, 0.3765, 0.6377]], "relaxed_in": "r²SCAN", "starting_structure": "a calculated one from the Alexandria database"}, "ground_state": {"method": "r²SCAN", "program": "our DFT code", "energy_above_hull_meV_per_atom": 45, "magnetic_order": "none"}, "notes_on_the_results": {"notes": ["The rest of the states lies in shells that aren't named, such as most elements' outer s, or in no orbital, as between the atoms. At the conduction-band bottom it is so large that the named shells are a poor description. Most metals' empty p shells aren't projected on, so their neighbours' counts and shares take in part of that weight.", "The remaining notes are on the crystal's structure and ground state.", "The crystal lies 45 meV per atom above another structure of this formula, one from our own calculations in space group P321."]}, "run_times": {"this_property": ["Our DFT code, r²SCAN single point with density of states (18 atoms, 108 k-points, 864-point k-mesh for the density of states): 10 s on 16 vCPUs (AMD EPYC)."]}}